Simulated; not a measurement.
{"formula": "MgIn2S4", "space_group": "Imma", "property": "the band gap in LAK, TASK, mTASK or HLE17, semilocal stand-ins for a hybrid", "method": {"name": "a meta-GGA made for gaps, starting from the crystal as relaxed in r²SCAN", "program": "VASP 6.6.1", "settings": {"functional": "HLE17"}, "run_in": "HLE17", "in_general": "Each meta-GGA is self-consistent on the ground state's structure and magnetic order, without spin–orbit coupling. Against measured gaps, our mean signed errors for s–p semiconductors and for insulators over 4.5 eV were: TASK +0.1 and −0.5 eV, mTASK +0.4 and +0.5, LAK −0.2 and −2.4, HLE17 −0.3 and −1.7, and r²SCAN −0.6 and −2.5. All were low for oxides with empty d shells, and TASK averaged −0.7 in oxides and fluorides. VASP gives the levels, and our own scripts find the band edges. Any check in GPAW calls Libxc through a wrapper of our own for LAK and HLE17, and makes some of its PAW files afresh.", "caveats": ["HLE17's authors scaled its exchange and correlation empirically, partly to match semiconductors' measured band gaps, and this crystal may have been among those used.", "The real crystal is a cubic spinel that is mostly inverse, with Mg and In mixed on the octahedral sites. This is an ordered model of the wholly inverse one, in Imma, whose a and b axes lie at 45° to the cube's."]}, "values": {"band_gap_in_HLE17_in_eV": 1.46, "excess_of_the_least_direct_gap_over_the_band_gap_in_HLE17_in_eV": 0}, "structure": {"cell": {"a": 7.662, "b": 7.579, "c": 10.729}, "sites": [["Mg", "4a", 0, 0, 0], ["In", "4c", 0.25, 0.25, 0.25], ["In", "4e", 0, 0.25, 0.6152], ["S", "8h", 0, 0.0121, 0.2417], ["S", "8i", 0.2283, 0.25, 0.0083]], "relaxed_in": "r²SCAN", "starting_structure": "a guess, made by putting its elements into the structure of NiFe2O4 from the Materials Project"}, "notes_on_the_results": {"notes": ["Band gap in HLE17, by VASP, on the structure that r²SCAN gave: 1.46 eV, direct, at Γ.", "Band gap in r²SCAN itself, by our DFT code in the ground state: 1.52 eV, direct, at Γ."]}, "run_times": {"this_calculation": ["VASP, HLE17 ground state and band-edge search (14 atoms, 3×3×3 k-mesh): 8.8 min on 16 vCPUs (Intel Xeon)."]}}